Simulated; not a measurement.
{"formula": "GdPtSn", "space_group": "Pnma", "property": "Mössbauer parameters", "of": {"nucleus": "155Gd"}, "method": {"name": "r²SCAN", "program": "dft", "known_error": "In our tests its isomer shifts missed 17 measured ones by 0.02 mm/s on average, of a range of 0.7."}, "notes": ["The parameters are for atoms at rest. Velocities are for the γ ray of 86.5 keV. The coupling is eQVzz, for the ground level's tabulated quadrupole moment Q of +1270 mb (Stone, IAEA, INDC(NDS)-0833, 2021).", "The isomer shift is against a source in SmPd₃, from the density at the nucleus by a straight line that is fitted to the measured shifts of 17 sites. Thirteen of those sites are in closely related silicides, and none is in an oxide. In our tests on three metals, Vzz was 0.4 to 1.6 times the measured one.", "Spin–orbit coupling is left out, which can move the gradients at and beside Gd, Pt and Sn. In our tests it moved some heavy elements' by next to nothing, and Bi's in Bi₂Se₃ by over half.", "The gradients are those of the magnetic state, whose order, uneven filling of the orbitals or slight distortion can give a site a gradient or an asymmetry that the structure's symmetry forbids.", "The remaining notes are on the crystal's structure and ground state.", "r²SCAN can choose the wrong magnetic order in a metal."], "caution": "The crystal's structure or ground state is in some doubt; see the notes after the results.", "structure": {"cell": {"a": 7.29, "b": 4.566, "c": 8.013}, "sites": [["Gd", "4c", 0.0117, 0.25, 0.1952], ["Pt", "4c", 0.2855, 0.25, 0.9091], ["Sn", "4c", 0.1766, 0.25, 0.5843]], "relaxed_in": "r²SCAN", "starting_structure": "a calculated one from the Open Quantum Materials Database"}, "values": {"sites": {"Gd": {"isomer_shift_mm_per_s": 0.48, "quadrupole_coupling_mm_per_s": 1.38, "Vzz_1e21_V_per_m2": 3.15, "asymmetry": 0.11, "Vzz_axis": "at 47° to its shortest bond (to Pt)"}}}, "ground_state": {"method": "r²SCAN", "program": "dft", "energy_above_hull_meV_per_atom": 14, "magnetic_order": "antiferromagnetic", "kind_of_order_is_decided_in_this_method": false}, "notes_on_the_results": {"notes": ["No hyperfine field is given, since in our tests at Eu and Gd its contact part was 3 to 8 times the whole measured field.", "The remaining notes are on the crystal's structure and ground state.", "The crystal lies 14 meV per atom above another structure of this formula, one from the Materials Project in space group P-62m.", "The magnetic order is undecided, since the lowest states are too close to rank with confidence."]}, "run_times": {"this_property": ["r²SCAN single point with electric field gradients, 2 runs (24 atoms, spin-polarised): 2.6 min (160 k-points) and 7.8 min (360 k-points) on 16 vCPUs (AMD EPYC)."]}}